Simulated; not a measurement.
{"formula": "Ag3Fe(CN)6", "space_group": "P-31m", "property": "magnetocrystalline anisotropy and orbital moments", "method": {"name": "r²SCAN with spin–orbit coupling, by second variation with a local stand-in for r²SCAN's exchange–correlation kernel in the spins' response", "program": "dft", "known_error": "Our tests hardly cover such a crystal, and so don't give its error."}, "notes": ["These values belong to the calculated collinear order, which may well not be the real one, and another order would have others.", "Orbital moments are means over a site's atoms, within atomic spheres, in second variation, and positive where parallel to the atom's spin.", "The finest k-mesh has 288 points, with 303 empty bands and a smearing of 0.05 eV.", "The anisotropy is for 0 K, and includes the dipolar energy. We haven't tested the orbital moments against measurements.", "The remaining notes are on the crystal's structure and ground state.", "r²SCAN can choose the wrong magnetic order, or give one to a crystal that really has none."], "caution": "Some of these results are doubtful; see the notes after them.", "structure": {"cell": {"a": 6.642, "c": 7.526}, "sites": [["Ag", "3f", 0.5, 0, 0], ["Fe", "1b", 0, 0, 0.5], ["C", "6k", 0.2245, 0, 0.3431], ["N", "6k", 0.3471, 0, 0.2334]], "relaxed_in": "r²SCAN", "starting_structure": "a calculated one from the Materials Project"}, "values": {"anisotropy_constant_MJ_per_m3": 0.009, "anisotropy_energy_meV_per_magnetic_atom": 0.016, "easy_axis": "[1 0 0.05]", "hard_axis": "[−0.06 0 1]", "direction_is_clear_of_the_known_error": false, "orbital_moments_μB": {"spins along [1 0 0.05]": {"Ag": 0.002, "Fe": 0.002}, "spins along [120]": {"Ag": 0.004, "Fe": 0.032}}}, "ground_state": {"method": "r²SCAN", "program": "dft", "energy_above_hull_meV_per_atom": 436, "magnetic_order": "ferromagnetic", "kind_of_order_is_decided_in_this_method": false}, "notes_on_the_results": {"notes": ["These values may be far off, even in sign, since it is an insulator whose Fe has 3 of one spin's d orbitals, and 2 of the other's, over 80% full.", "Spin–orbit coupling is added to the collinear state by second variation. In r²SCAN the spin moments within atomic spheres are Fe 0.85 μB. Without spin–orbit coupling, and on a rough k-mesh, the gap is about 0.7 eV.", "The easiest direction comes out as [1 0 0.05]. Spins along [120] cost 0.0161 meV per magnetic atom more, and along [−0.06 0 1], the hardest, 0.0546. The barrier between the first two is K = 0.0090 MJ/m³, to within about 0.0001 from the k-points and their smearing. K is less than semilocal functionals usually miss by in an insulator, so which direction is easier isn't settled. The order has less symmetry than the crystal, and these directions are for one of its domains.", "In meV per magnetic atom, the energy along [120] less that along [1 0 0.05] is made of +0.0161 from spin–orbit coupling in second variation and +0.0000 from the dipolar fields of every atom's moment, an anion's too (without a sample's shape). Half the change in each element's spin–orbit energy is Ag −0.0028, Fe +0.0144, C +0.0000, N −0.0005. That splits what two elements cause together equally between them, and would add up to the first part if second order were exact.", "The DFT code's own check of how the spins respond is poor here, so second variation may be far off a self-consistent result.", "The remaining notes are on the crystal's structure and ground state.", "The magnetic order is undecided, since the lowest states are too close to rank with confidence.", "The gap depends on the order: in r²SCAN and on the same k-points, another state, with opposed spins and no net moment, has a gap that is 0.08 eV wider.", "A distortion to a lower symmetry strains the crystal by up to 1.4% and shifts atoms by up to 0.03 Å, which is averaged out in the structure that is given.", "Without a U, the gap in r²SCAN of a compound with moments on an open d shell can be several times too narrow."]}, "run_times": {"this_property": ["r²SCAN single point with force-theorem magnetic anisotropy, 2 runs (32 atoms, 36 k-points, spin-polarised): 97 s and 8.0 min (288-point k-mesh for the non-self-consistent bands) on 16 vCPUs (AMD EPYC).", "pymatgen, Ewald sums of magnetic dipoles: 1 s on 4 vCPUs (AMD EPYC).", "Together these used 2.6 vCPU-hours."]}}